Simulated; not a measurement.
{"formula": "BaLaCoTaO6", "space_group": "Cm", "property": "refractive index and optical absorption", "method": {"name": "r²SCAN+U by independent particles, moved to HSE06's gap, without excitons, local fields, phonons or spin–orbit coupling", "program": "dft", "known_error": "We have no test on magnets, and in our tests on 54 other crystals with direct gaps over 1.2 eV, it missed the refractive index measured below the gap by 3% on average."}, "notes": ["In a magnet one shift for all transitions is crude, and those within an ion's own shell, which colour many such crystals, are missing. r²SCAN+U misplaces the f levels of La, so the transitions from or to them are unreliable.", "The onsets share the error of HSE06's gap. In our tests on 44 magnetic insulators of 3d metals, HSE06 missed the measured gap, mostly an edge of absorption, by 0.7 eV on average, and was usually too wide.", "The remaining notes are on the crystal's structure and ground state.", "In our tests on oxides, the gap in r²SCAN with a U missed measured ones by 0.5 eV on average, and was about as often too wide as too narrow.", "r²SCAN+U can choose the wrong magnetic order, or give one to a crystal that really has none."], "values": {"refractive_index_at_long_wavelengths": 2.12, "electronic_permittivity": 4.48, "refractive_index_at_589_nm": 2.17, "refractive_index_at_589_nm_by_polarisation": {"along b": 2.16, "at 58° from a": 2.16, "at 22° from c": 2.18}, "birefringence_at_long_wavelengths": 0.022, "birefringence_at_589_nm": 0.022, "abbe_number": 32, "onset_of_direct_absorption_at_1_per_μm_eV": 4.34, "onset_above_band_gap_eV": 0.33, "onset_of_direct_absorption_at_10_per_μm_eV": 5.09, "direct_absorption_at_589_nm_per_μm": 0, "efficiency_of_an_ideal_solar_cell_0.5_μm_thick_by_direct_absorption_percent": 0.0}, "structure": {"cell": {"a": 9.898, "b": 5.73, "c": 5.745, "beta": 125.54}, "sites": [["Ba", "2a", 0, 0, 0], ["La", "2a", 0.497, 0, 0.513], ["Co", "2a", 0.7491, 0, 0.2506], ["Ta", "2a", 0.2483, 0, 0.7487], ["O", "2a", 0.0082, 0, 0.4622], ["O", "2a", 0.4906, 0, 0.083], ["O", "4b", 0.214, 0.2571, 0.9405], ["O", "4b", 0.2894, 0.2292, 0.5338]], "relaxed_in": "r²SCAN+U (U = 2.3 eV on Co)", "starting_structure": "a calculated one from the Alexandria database"}, "ground_state": {"method": "r²SCAN+U", "program": "dft", "energy_above_hull_meV_per_atom": 30, "magnetic_order": "antiferromagnetic"}, "notes_on_the_results": {"notes": ["Every transition is moved up by 0.95 eV, which makes the least direct gap 4.19 eV, as in HSE06. The band gap in HSE06 is 4.01 eV, and without phonons nothing is absorbed between the two.", "The transition across r²SCAN+U's least direct gap is forbidden or nearly so: its Kane energy 2|p|²/m is under 0.01 eV. The first transition at that point whose mean Kane energy is 1 eV or more lies 2.51 eV higher.", "Some polarisation reaches 1 per μm at 4.31 eV, and at 4.40 eV all of them do, a spread of 0.08 eV. The first polarisation lies along b and the last nearly perpendicular to the bc plane, 90° apart.", "Up to 11 eV, the mean ε₂, smoothed by 0.1 eV, has peaks of 6.0 at 6.9 eV and 4.9 at 9.1 eV."]}, "run_times": {"this_property": ["HSE06 single point with band energies (20 atoms, 24 k-points, bands at 3 k-points, spin-polarised): 67 s on 16 vCPUs (AMD EPYC).", "r²SCAN+U single point with independent-particle optics (20 atoms, 192 k-points, 200 bands, k·p interpolation between the k-points, spin-polarised): 2.4 min on 16 vCPUs (AMD EPYC).", "r²SCAN+U single point with independent-particle optics (20 atoms, 192 k-points, 1 k-point for the optics, 86 empty bands, spin-polarised): 2.2 min on 16 vCPUs (AMD EPYC).", "Together these used 90 vCPU-minutes."]}}